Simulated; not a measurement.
{"formula": "Ti2NbTe", "space_group": "P4/mmm", "property": "relaxed structure and formation energy", "method": {"name": "r²SCAN", "program": "dft", "known_error": "On compounds other than oxides and halides in our tests, it missed measured formation enthalpies by 0.06 eV per atom and volumes by 1.6% on average. Its competing phases and elements may have used any of our builds. Put on one zero, their energies agreed within 0.13 meV per atom in nine of ten, but about one magnetic run in fifty ended in another state."}, "notes": ["A learned potential took the relaxation's first steps, and DFT finished it. No distortion of lower symmetry was looked for, except any that an order of spins or orbitals brings, so the crystal may be unstable against one.", "The values with spin–orbit coupling rest on a further run, with no atom moved. All the others leave it out.", "The hull is built from a list of measured and predicted phases of these elements, in the same method. Most of those were relaxed by a learned potential and then loosely by DFT, which in a few left the potential's cell as it was.", "In our tests the cohesive energies of 22 transition metals missed by 0.4 eV per atom on average, and a compound carries its elements' errors in proportion.", "The states at the Fermi level are averaged over about 0.1 eV.", "The formation energy is relative to ω-Ti (lower in r²SCAN than its usual form), bcc Nb and trigonal Te.", "Our list of phases has no other structure of this formula, so none was compared."], "caution": "Some of these results are doubtful; see the notes after them.", "values": {"formation_energy_eV_per_atom": -0.378, "energy_above_hull_meV_per_atom": 65, "cohesive_energy_eV_per_atom": 4.9, "band_gap_eV": 0.0, "states_at_fermi_level_per_eV_per_atom": 0.67, "unenhanced_sommerfeld_coefficient_mJ_per_K2_per_mol_of_atoms": 1.58, "density_g_per_cm3": 7.19, "volume_Å3_per_atom": 18.26, "magnetic_order": "none", "list_of_orders": [{"order": "parallel spins", "energy_meV_per_magnetic_atom": -0.8}, {"order": "no moments", "energy_meV_per_magnetic_atom": 0}], "formation_energy_with_spin_orbit_eV_per_atom": -0.372, "band_gap_with_spin_orbit_eV": 0.0, "states_at_fermi_level_with_spin_orbit_per_eV_per_atom": 0.67, "dimensions_of_bonding": 3, "is_polar": false, "nearest_neighbours_Å": {"Ti–Ti": 2.85, "Ti–Nb": 2.87, "Ti–Te": 2.92}, "neighbours": {"Ti": "2 Ti at 2.85 and 3.05 Å, 4 Nb at 2.87 Å and 4 Te at 2.92 Å", "Nb": "8 Ti at 2.87 Å, 2 Te at 2.95 Å and 4 Nb at 3.52 Å", "Te": "8 Ti at 2.92 Å and 2 Nb at 2.95 Å"}, "lowest_mixture_of_other_formulas": [{"formula": "Ti5Te4", "space_group": "I4/m", "share_of_atoms": 0.562, "formation_energy_eV_per_atom": -0.788, "structure_is_from": "the Materials Project"}, {"formula": "Nb", "share_of_atoms": 0.25}, {"formula": "Ti", "share_of_atoms": 0.188}], "energy_above_that_mixture_meV_per_atom": 65}, "structure": {"cell": {"a": 3.52, "c": 5.895}, "sites": [["Ti", "2g", 0, 0, 0.2415], ["Nb", "1c", 0.5, 0.5, 0], ["Te", "1d", 0.5, 0.5, 0.5]], "relaxed_in": "r²SCAN", "before_relaxation": {"source": "a calculated one from the Alexandria database", "space_group": "P4/mmm", "cell": {"a": 3.523, "c": 5.928}, "sites": [["Ti", "2g", 0, 0, 0.2411], ["Nb", "1c", 0.5, 0.5, 0], ["Te", "1d", 0.5, 0.5, 0.5]]}}, "notes_on_the_results": {"notes": ["Through its 4 Te, Ti shares a face with 1 Ti, edges with 8 Ti, and corners with 8 Ti (Ti–Te–Ti 117 to 180°). That count leaves out Nb.", "This is the lowest state found from eight collinear starts. The list's distances and energies, per Ti, are from rougher runs with fewer k-points, on the structure relaxed from parallel spins. With the two compared states relaxed and with the full k-points, the lowest of them loses its moments."]}, "run_times": {"relaxation_and_ground_state": ["The learned potential PET-MAD, first guess at the structure, which DFT may not use (4 atoms): 12 s on 4 vCPUs (AMD EPYC).", "r²SCAN single point, 11 runs: from 6 s (4 atoms, 128 k-points, spin-polarised) to 40 s (8 atoms, 196 k-points, spin-polarised, light settings) on 4 vCPUs (AMD EPYC), summing to 2.6 min.", "r²SCAN relaxation (4 atoms, 512 k-points, 5 steps): 11 s on 4 vCPUs (AMD EPYC).", "r²SCAN relaxation, 5 runs (4 atoms, 2,904 k-points, 5 steps): from 10 s to 22 s (both of those: spin-polarised) on 16 vCPUs (AMD EPYC), summing to 83 s.", "r²SCAN single point with band energies (4 atoms, 576 k-points, bands at 270 k-points): 8 s on 4 vCPUs (AMD EPYC).", "r²SCAN single point with density of states (4 atoms, 2,000 k-points): 14 s on 4 vCPUs (AMD EPYC).", "r²SCAN+SOC single point with density of states (4 atoms, 2,000 k-points): 17 s on 16 vCPUs (AMD EPYC).", "Together these used 40 vCPU-minutes."]}}